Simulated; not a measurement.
{"material": "Ni3Sb", "space_group": "Fm-3m (225)", "method": "Plane-wave PAW DFT in our DFT code, on a perfect, fully ordered crystal, which may really be disordered, or stable only at another pressure or temperature. The main method, r²SCAN, relaxed it at 0 K within its space group, and searched its primitive cell for a lower electronic or magnetic state. Its Fermi surface is in r²SCAN, PBEsol, LAK (the meta-GGA of Lebeda, Aschebrock and Kümmel), HSE06 and r²SCAN with spin–orbit coupling, all from that structure and any moments, with no further search. Spin–orbit coupling is left out unless it's named. The interpolated bands were cut into sheets at a row of energies, for a thermal mean at 295 K, and Chambers's formula was summed over the electrons' semiclassical orbits on them, without magnetic breakdown. Except in any section on phonons, the scattering isn't calculated. Every state is assumed to have either the same mean free path λ or the same relaxation time, whose size then cancels from the weak-field Hall coefficient.", "definitions": "The Hall tensor R is that of E = (R B) × J, and is negative for electrons. Its mean is a third of its trace. The Hall density is 1/|eR|, from that mean, and counts the carriers only for a single round pocket. ρλ is the resistivity times an equal path, and its mean is that of the mean conductivity. The Hall mobility is the size of the mean R over the mean resistivity, so in an anisotropic metal it mixes directions. It's left out where the anisotropy is extreme, or puts it above the mobility for every choice of axes. The ballistic conductance is per area of the named plane. x lies along a, y in the plane of a and b, and z at right angles to both.", "tests": "Our tests, as shares of a Hall tensor's largest component (or of 0.5e-10 m³/C, if that is more), for assumed scattering: in the main method, finer meshes and sheets moved about 4,000 metals' tensors at 0 K by a median 0.3%, about one in 100 by over 10%, and the worst by 56%. Our own sum over the triangles stands in for the orbits where the usual sheets failed, where ρλ differs over tenfold between directions, or where the tensors at 0 and 295 K lie very far apart. In PBEsol, VASP with BoltzTraP2 repeated 131 cells of up to 8 atoms within a median 2.5% for equal paths and 5% for equal times, though a tenth were over about 20% off, and the worst 73%. The finer settings moved the mean transverse magnetoresistance at 100 T nm by a median 0.3% of itself and up to 20%, where it's over 0.001%. HSE06's k-mesh is twice as coarse as the others', and neither it nor the phonons' meshes were tested.", "lab_check": "Our Hall coefficients missed their lab check, which was fixed beforehand for equal paths. In 15 nonmagnetic compounds at room temperature, two of them silicides and none an aluminide, the main method's differed from the measured ones by a median 59%, with one sign wrong, and 5 of 14 elements' signs were wrong too. For equal times the compounds' differed by 57%, with no sign wrong. With the phonons' own scattering they differed by 39%, with no sign wrong, in the 14 that gave a value. Most of the measurements are of films or were read off figures, and three doubtful ones were left out. Other studies of three of our worst misses, which we looked for only afterwards, differ from those used by up to tenfold and lie nearer to ours, so these figures may overstate our errors up to twofold.", "series": ["The Ni–Sb system: Hall coefficients"], "doubts": ["Some of these results are doubtful; see the notes after them."], "with_the_phonons'_scattering": {"method": "The linearised Boltzmann equation was solved at 295 K, at each functional's own 0 K lattice and without spin–orbit coupling, with harmonic phonons and their couplings from density-functional perturbation theory. It leaves out thermal expansion, anharmonicity, defects and all other scattering. The mean free path is ρλ over the resistivity, averaged over three axes.", "no_result": {"r²SCAN": "Its harmonic phonons have imaginary modes, of up to 8.2i meV, beside which the scattering has no converged value.", "PBEsol": "Its harmonic phonons have imaginary modes, of up to 9.2i meV, beside which the scattering has no converged value.", "RPBE": "Its harmonic phonons have imaginary modes, of up to 8.3i meV, beside which the scattering has no converged value."}}, "Hall_coefficient_at_295_K_for_assumed_scattering_1e-10_m3_C": {"r²SCAN": {"equal_mean_free_paths": 0.136, "equal_relaxation_times": 0.238}, "PBEsol": {"equal_mean_free_paths": 0.119, "equal_relaxation_times": 0.225}, "LAK": {"equal_mean_free_paths": 0.152, "equal_relaxation_times": 0.248}, "HSE06": {"equal_mean_free_paths": 0.155, "equal_relaxation_times": 0.176}, "r²SCAN with spin–orbit coupling": {"equal_mean_free_paths": 0.135, "equal_relaxation_times": 0.215}}, "its_mean_for_equal_paths": {"sign": "All 5 methods with a value have it positive, though they share that assumption.", "range_across_methods_1e-10_m3_C": 0.036, "as_percent_of_their_mean_size": 26.0}, "from_that_mean": {"r²SCAN": {"sign": "as of holes", "Hall_density_1e22_per_cm3": 46.0, "Hall_density_per_atom": 5.8, "Hall_mobility_for_each_nm_of_path_cm2_V_s": 0.2}, "PBEsol": {"sign": "as of holes", "Hall_density_1e22_per_cm3": 52.3, "Hall_density_per_atom": 6.59, "Hall_mobility_for_each_nm_of_path_cm2_V_s": 0.176}, "LAK": {"sign": "as of holes", "Hall_density_1e22_per_cm3": 41.0, "Hall_density_per_atom": 5.17, "Hall_mobility_for_each_nm_of_path_cm2_V_s": 0.224}, "HSE06": {"sign": "as of holes", "Hall_density_1e22_per_cm3": 40.2, "Hall_density_per_atom": 5.07, "Hall_mobility_for_each_nm_of_path_cm2_V_s": 0.23}, "r²SCAN with spin–orbit coupling": {"sign": "as of holes", "Hall_density_1e22_per_cm3": 46.1, "Hall_density_per_atom": 5.81, "Hall_mobility_for_each_nm_of_path_cm2_V_s": 0.199}}, "by_band_in_r²SCAN_for_equal_paths": {"about": "The bands near the Fermi level, upwards in energy, but for those with next to no part. Two that a screw axis sticks together on a face of the zone count as one.", "bands": [{"percent_of_the_conductivity": 26.8, "part_of_the_mean_Hall_coefficient_1e-10_m3_C": 0.408}, {"percent_of_the_conductivity": 37.8, "part_of_the_mean_Hall_coefficient_1e-10_m3_C": -0.034}, {"percent_of_the_conductivity": 35.4, "part_of_the_mean_Hall_coefficient_1e-10_m3_C": -0.239}]}, "magnetoresistance": {"about": "The rise of the resistivity in a field, in % and to no finer than 0.001, for equal paths. It depends only on the field times the path. A mean is over fields and currents along x, y and z. These values have no lab check.", "transverse_mean": {"r²SCAN": {"100 T nm": 0.45, "1000 T nm": 13.0}, "PBEsol": {"100 T nm": 0.49, "1000 T nm": 13.0}, "LAK": {"100 T nm": 0.42, "1000 T nm": 12.0}, "HSE06": {"100 T nm": 0.47, "1000 T nm": 12.0}, "r²SCAN with spin–orbit coupling": {"100 T nm": 0.39, "1000 T nm": 12.0}}, "longitudinal_mean": {"r²SCAN": {"100 T nm": 0.34, "1000 T nm": 8.7}, "PBEsol": {"100 T nm": 0.39, "1000 T nm": 9.0}, "LAK": {"100 T nm": 0.3, "1000 T nm": 8.2}, "HSE06": {"100 T nm": 0.38, "1000 T nm": 8.8}, "r²SCAN with spin–orbit coupling": {"100 T nm": 0.28, "1000 T nm": 8.3}}}, "Fermi_surface": {"r²SCAN": {"rho_lambda_1e-16_ohm_m2": 6.77, "mean_speed_1e5_m_s": 5.8, "ballistic_conductance_1e15_S_m2": {"(001)": 1.14, "(110)": 1.08, "(111)": 1.11}}, "PBEsol": {"rho_lambda_1e-16_ohm_m2": 6.77, "mean_speed_1e5_m_s": 5.54, "ballistic_conductance_1e15_S_m2": {"(001)": 1.14, "(110)": 1.08, "(111)": 1.1}}, "LAK": {"rho_lambda_1e-16_ohm_m2": 6.79, "mean_speed_1e5_m_s": 5.79, "ballistic_conductance_1e15_S_m2": {"(001)": 1.13, "(110)": 1.08, "(111)": 1.11}}, "HSE06": {"rho_lambda_1e-16_ohm_m2": 6.74, "mean_speed_1e5_m_s": 8.18, "ballistic_conductance_1e15_S_m2": {"(001)": 1.14, "(110)": 1.08, "(111)": 1.12}}, "r²SCAN with spin–orbit coupling": {"rho_lambda_1e-16_ohm_m2": 6.8, "mean_speed_1e5_m_s": 5.74, "ballistic_conductance_1e15_S_m2": {"(001)": 1.13, "(110)": 1.08, "(111)": 1.1}}}, "at_0_K": {"Hall_coefficient_1e-10_m3_C": {"r²SCAN": {"equal_mean_free_paths": 0.135, "equal_relaxation_times": 0.24}}, "largest_change_of_a_component_with_finer_meshes_and_sheets_in_r²SCAN": {"equal_mean_free_paths": {"1e-10_m3_C": 0.0, "percent_of_the_largest_component": 0.1}, "equal_relaxation_times": {"1e-10_m3_C": 0.0, "percent_of_the_largest_component": 0.1}}}, "second_code": {"method": "VASP 6.6.1's PBEsol bands on the same structure, interpolated by BoltzTraP2 and summed at 295 K by our own code. That interpolation converges slowly where bands cross, so its values on a coarser mesh are given too.", "Hall_coefficient_1e-10_m3_C_from_2992_distinct_k_points": {"equal_mean_free_paths": 0.12, "equal_relaxation_times": 0.214}, "Hall_coefficient_1e-10_m3_C_from_1300_distinct_k_points": {"equal_mean_free_paths": 0.121, "equal_relaxation_times": 0.181}, "largest_difference_from_dft's_PBEsol_as_percent_of_its_largest_component": {"equal_mean_free_paths": 0.5, "equal_relaxation_times": 4.9}}, "copper_calculated_likewise": {"Hall_coefficient_at_295_K_1e-10_m3_C": {"with_the_phonons'_scattering": {"r²SCAN": -0.399, "PBEsol": -0.389, "RPBE": -0.477}, "equal_mean_free_paths": {"r²SCAN": -0.357, "PBEsol": -0.358, "LAK": -0.35, "HSE06": -0.375}, "equal_relaxation_times": {"r²SCAN": -0.452, "PBEsol": -0.453, "LAK": -0.444, "HSE06": -0.472}}, "transverse_magnetoresistance_at_100_T_nm_percent": {"r²SCAN": 0.027, "PBEsol": 0.027, "LAK": 0.027, "HSE06": 0.028}}, "structure_in_r²SCAN": {"conventional_cell": {"lengths_A": [5.865, 5.865, 5.865], "angles_deg": [90.0, 90.0, 90.0]}, "primitive_vectors_A": [[0.0, 2.9325, 2.9325], [2.9325, 0.0, 2.9325], [2.9325, 2.9325, 0.0]], "fractional_sites": [["Ni", 0.0, 0.0, 0.0], ["Ni", 0.25, 0.25, 0.25], ["Ni", 0.75, 0.75, 0.75], ["Sb", 0.5, 0.5, 0.5]]}, "notes_on_the_results": {"doubts": ["In HSE06 the program warned of a possible lower state, with a gap or unpaired spins, though true metals can get that warning too. None was searched for.", "Its lattice has imaginary harmonic phonons at 295 K in r²SCAN, PBEsol and RPBE, of up to 9.2i meV. Whether the real crystal keeps this structure wasn't calculated.", "In r²SCAN its bands' parts of the mean Hall coefficient for equal paths nearly cancel, so unequal scattering could change even its sign."]}, "run_times": ["r²SCAN relaxation of the crystal, with a search for lower electronic states, in our DFT code (4 atoms): 20 s on 32 vCPUs (AMD EPYC).", "r²SCAN Fermi sheets at 295 K, with their orbits in a magnetic field, in our DFT code (4 atoms): 146 s on 16 vCPUs (AMD EPYC).", "r²SCAN Fermi sheets at 0 K, with their orbits in a magnetic field, in our DFT code, 2 runs (4 atoms): 12 to 41 s each on 16 vCPUs (AMD EPYC, Intel Xeon).", "PBEsol Fermi sheets at 295 K, with their orbits in a magnetic field, in our DFT code (4 atoms): 196 s on 16 vCPUs (Intel Xeon).", "LAK Fermi sheets at 295 K, with their orbits in a magnetic field, in our DFT code (4 atoms): 190 s on 16 vCPUs (AMD EPYC 9755).", "HSE06 Fermi sheets at 295 K, with their orbits in a magnetic field, in our DFT code (4 atoms): 296 s on 16 vCPUs (AMD EPYC 9755).", "r²SCAN with spin–orbit coupling Fermi sheets at 295 K, with their orbits in a magnetic field, in our DFT code (4 atoms): 83 s on 16 vCPUs (AMD EPYC).", "r²SCAN phonons and their Hall coefficient, in our DFT code (4 atoms): 1,189 s on 32 vCPUs (Intel Xeon).", "PBEsol relaxation of the crystal, with a search for lower electronic states, in our DFT code (4 atoms): 32 s on 32 vCPUs (Intel Xeon).", "PBEsol phonons and their Hall coefficient, in our DFT code (4 atoms): 506 s on 32 vCPUs (AMD EPYC).", "RPBE relaxation of the crystal, with a search for lower electronic states, in our DFT code (4 atoms): 37 s on 32 vCPUs (Intel Xeon).", "RPBE phonons and their Hall coefficient, in our DFT code (4 atoms): 1,355 s on 32 vCPUs (Intel Xeon)."]}